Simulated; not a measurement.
{"material": "amorphous SiO₂/largely crystalline HfO₂ with an oxide layer of Bi", "family": "dipole layers between amorphous silica and largely crystalline hafnia", "design": {"dopant": "Bi", "codopant": null, "share": 50}, "added_cations_1e14_per_cm2": {"Bi": 7.26}, "method": "Learned potentials made this structure. NEP89 quenched the two films, and PET-MAD relaxed them, and then, with every mass set to 25 u, melted the middle of the stack at 5000 K, held it at 3200 K for 4.5 ps, cooled it to 1400 K in 9 ps and then to 100 K, and relaxed it. r²SCAN at 500 eV (PAW, Γ point, dipole correction) then relaxed it for up to 12 steps, towards 0.12 eV/Å. Atoms tagged 0 stayed where the potentials put them, and those tagged 2 moved as one body. The undoped stacks' and crystalline oxides' values were calculated beforehand in the DFT code, with the same PAW files. A threshold shift is the vacuum step of a blank, which is the same stack with a layer of HfO₂, less this stack's.", "check_against_measurements": "This method missed its check: for six elements, differences between mean shifts were 0.32 V off, where 0.25 was allowed and predicting no change gives 0.44. That supports a large change's direction, and not its size. The other quantities are unchecked. No measured shift was compared for Bi.", "limits": "There is no silicon channel, gate metal or fixed charge, and the layer was put at the interface by hand. The potentials have no explicit long-range electrostatics. PET-MAD's energies favour large dipoles more than r²SCAN's do, so it probably exaggerates differences between layers. The slab's free faces can set its gap. The melt's height is fixed by an assumed volume for each oxide, which the added thickness mostly repeats.", "note": "This is one small glass. Its step scatters from glass to glass by 0.6 to 1.2 V, depending on the layer, so only the mean of many is a prediction. A state's shares are as the DFT code divides it among the atoms, and another division would give other shares.", "zero_of_the_shifts": "The blank only adds HfO₂ to HfO₂, which should shift nothing, yet its vacuum step lies 0.26 ± 0.05 V from that of the stack with no layer, for an unknown cause. So the zero of these shifts is unsure by about that much, and those from the blank were mostly more negative than the measured ones.", "threshold_shift_of_all_cells_V": {"mean": -0.673, "standard_error": 0.064, "cells": 128, "mean_from_the_stack_with_no_layer": -0.408}, "r2SCAN": {"vacuum_step_hafnia_less_silica_eV": -0.54, "slab_gap_eV": 3.529, "highest_filled_state_shares": {"O": 0.87, "Si": 0.0, "Hf": 0.04, "Bi": 0.09}, "lowest_empty_state_shares": {"O": 0.44, "Si": 0.01, "Hf": 0.03, "Bi": 0.51}, "threshold_shift_V": -0.551, "largest_force_left_eV_per_angstrom": 0.073, "dopants": {"Bi": {"effective_coordination_number": 3.87, "oxygen_bond_angstrom": 2.205, "share_of_its_oxygens_on_Si": 0.17, "share_of_its_oxygens_on_Hf": 0.78}}, "Si_O_Si_bridges": 44, "oxygens_on_one_Si": 8, "O_O_bonds": 0}, "structure_from_the_learned_potentials": {"cell_angstrom": [10.5, 10.5, 30.0], "elements": "O O O Si O O Si Si O O O O O O Si O O Si Si O O O Si O O Si Si Si Si O O O Si Si O O O O O O O O O Si O Si O O O O O O Si Si Si O Si O Si O Si O O Si O Si Si O O O O O O O Hf Hf O O O Hf O O O Hf O Hf Hf O O O O Hf O Hf O O Hf O Hf O Hf O O Hf O Hf O O O O O O Hf O O O O Hf Hf Hf O O O O O Hf O Hf O O O Hf Hf Hf O O Hf O Hf O O O O O O Bi Bi O O Bi O O O Bi O O O O Bi O Bi Bi O Bi", "tags": "01010100010011000111100111110000001010000111001100110011100000001111001121211112211112222111111121111222212212222111221122211112121121122122112111111111111111111111", "positions_angstrom": [[1.491, 1.993, 8.988], [5.045, 1.002, 16.975], [9.067, 2.102, 5.482], [5.111, 10.332, 13.552], [9.126, 8.83, 7.64], [2.112, 5.642, 12.442], [10.117, 4.784, 8.364], [3.852, 3.66, 6.651], [1.049, 8.034, 7.707], [5.188, 8.419, 10.35], [8.272, 7.332, 5.64], [5.706, 0.946, 8.209], [7.56, 2.267, 9.753], [0.359, 10.126, 9.201], [5.2, 6.271, 7.266], [8.322, 10.027, 5.445], [3.523, 3.583, 8.212], [0.721, 0.961, 10.003], [2.971, 4.381, 11.915], [7.106, 2.414, 16.253], [7.817, 7.97, 11.395], [2.605, 4.09, 5.739], [10.39, 8.672, 8.643], [1.744, 0.646, 11.243], [0.129, 7.16, 12.033], [8.869, 2.978, 10.467], [6.552, 8.99, 11.045], [5.693, 1.81, 15.743], [1.323, 4.971, 6.114], [8.034, 4.657, 5.836], [4.728, 7.453, 6.26], [4.507, 6.543, 8.713], [7.152, 0.854, 8.961], [3.943, 8.838, 6.556], [2.631, 7.541, 10.487], [4.949, 4.838, 6.562], [9.691, 4.342, 9.893], [9.481, 3.463, 7.66], [6.614, 1.457, 5.764], [8.233, 0.871, 7.742], [0.058, 4.29, 5.374], [7.148, 10.139, 10.031], [2.43, 4.218, 10.382], [3.91, 7.877, 9.451], [1.112, 4.947, 7.742], [1.286, 8.006, 6.094], [9.956, 1.772, 10.6], [3.737, 2.025, 10.392], [4.82, 10.1, 6.129], [6.773, 6.34, 7.527], [4.857, 3.036, 15.047], [9.871, 7.814, 9.855], [9.26, 3.594, 6.043], [5.319, 1.043, 6.619], [2.764, 2.941, 9.431], [2.301, 8.182, 13.071], [3.005, 1.512, 11.766], [9.29, 6.03, 7.725], [9.034, 8.709, 6.016], [0.013, 8.662, 5.366], [8.076, 6.075, 6.643], [2.578, 8.879, 5.706], [1.52, 6.485, 5.617], [8.101, 0.973, 6.119], [4.11, 0.777, 12.659], [1.809, 7.18, 11.939], [9.479, 8.164, 11.385], [9.756, 9.629, 11.983], [3.565, 8.89, 8.135], [4.25, 2.17, 6.223], [1.264, 0.363, 13.917], [6.11, 9.597, 12.5], [6.985, 5.3, 23.927], [7.047, 1.748, 18.864], [4.272, 5.537, 24.027], [4.7, 9.127, 20.328], [8.641, 4.01, 18.395], [5.407, 7.166, 19.956], [9.374, 0.349, 19.0], [4.389, 1.634, 24.067], [8.296, 0.186, 24.069], [4.241, 9.517, 14.601], [2.712, 8.175, 16.44], [1.732, 7.159, 19.378], [6.47, 5.712, 17.315], [7.054, 7.228, 23.241], [1.49, 3.493, 22.458], [5.351, 7.25, 24.46], [0.07, 3.418, 24.046], [5.566, 9.005, 17.934], [3.166, 5.913, 18.613], [7.642, 4.289, 16.61], [8.077, 8.202, 16.904], [2.18, 9.164, 14.799], [8.369, 1.237, 21.643], [7.583, 9.177, 19.44], [9.647, 9.008, 23.862], [2.672, 6.548, 21.059], [4.009, 4.98, 20.285], [2.374, 0.263, 16.3], [8.67, 2.254, 19.902], [8.113, 7.986, 24.634], [8.4, 6.11, 22.096], [9.263, 5.037, 23.621], [5.78, 1.884, 22.634], [5.128, 1.928, 19.328], [2.803, 2.044, 22.985], [4.983, 5.324, 22.212], [0.714, 10.068, 20.684], [2.418, 4.95, 23.464], [3.067, 10.426, 24.226], [8.572, 8.941, 22.152], [6.474, 3.806, 22.479], [0.257, 2.005, 16.828], [3.429, 9.439, 21.867], [8.104, 3.884, 20.966], [10.346, 6.697, 24.107], [4.262, 8.864, 23.697], [9.51, 8.909, 20.204], [3.723, 9.717, 17.401], [4.72, 3.585, 24.542], [5.58, 10.445, 24.187], [8.108, 3.224, 23.525], [8.462, 6.915, 19.435], [0.156, 7.254, 20.823], [9.379, 5.46, 20.338], [5.42, 3.45, 20.646], [9.474, 1.729, 23.404], [0.413, 5.553, 18.852], [0.295, 0.28, 24.014], [3.063, 8.659, 19.079], [6.745, 7.358, 18.49], [6.916, 0.044, 22.561], [0.153, 3.902, 17.631], [0.06, 8.936, 15.163], [2.966, 7.278, 23.923], [1.776, 0.148, 22.493], [3.735, 0.469, 19.148], [1.382, 6.755, 22.715], [5.887, 8.698, 22.294], [0.456, 1.8, 21.973], [0.128, 4.993, 21.994], [0.924, 8.724, 22.83], [5.756, 0.295, 20.692], [0.111, 2.728, 19.388], [10.025, 7.524, 16.668], [1.676, 2.117, 15.227], [7.409, 4.447, 14.386], [9.517, 4.709, 16.048], [9.461, 4.365, 13.604], [10.151, 2.481, 14.075], [0.237, 8.49, 18.462], [4.533, 4.639, 12.249], [9.702, 0.102, 13.86], [6.084, 0.832, 14.442], [4.366, 3.613, 18.37], [8.334, 3.455, 11.928], [2.571, 3.813, 20.78], [3.81, 4.986, 16.845], [1.868, 4.226, 16.619], [0.987, 0.738, 18.802], [7.541, 10.33, 17.668], [2.561, 2.897, 12.573], [6.005, 3.356, 13.112]]}, "structure_after_r2SCAN": {"cell_angstrom": [10.5, 10.5, 30.0], "elements": "O O O Si O O Si Si O O O O O O Si O O Si Si O O O Si O O Si Si Si Si O O O Si Si O O O O O O O O O Si O Si O O O O O O Si Si Si O Si O Si O Si O O Si O Si Si O O O O O O O Hf Hf O O O Hf O O O Hf O Hf Hf O O O O Hf O Hf O O Hf O Hf O Hf O O Hf O Hf O O O O O O Hf O O O O Hf Hf Hf O O O O O Hf O Hf O O O Hf Hf Hf O O Hf O Hf O O O O O O Bi Bi O O Bi O O O Bi O O O O Bi O Bi Bi O Bi", "tags": "01010100010011000111100111110000001010000111001100110011100000001111001121211112211112222111111121111222212212222111221122211112121121122122112111111111111111111111", "positions_angstrom": [[1.491, 1.993, 8.988], [5.167, 1.066, 16.813], [9.067, 2.102, 5.482], [5.145, 10.315, 13.515], [9.126, 8.83, 7.64], [2.117, 5.644, 12.404], [10.117, 4.784, 8.364], [3.852, 3.66, 6.651], [1.049, 8.034, 7.707], [5.208, 8.412, 10.323], [8.272, 7.332, 5.64], [5.706, 0.946, 8.209], [7.544, 2.275, 9.731], [0.354, 10.13, 9.179], [5.2, 6.271, 7.266], [8.322, 10.027, 5.445], [3.523, 3.583, 8.212], [0.71, 0.963, 9.986], [3.014, 4.407, 11.86], [7.227, 2.468, 16.003], [7.843, 7.956, 11.365], [2.605, 4.09, 5.739], [10.39, 8.672, 8.643], [1.75, 0.655, 11.199], [0.169, 7.231, 12.052], [8.861, 2.98, 10.433], [6.576, 8.97, 11.024], [5.787, 1.875, 15.576], [1.323, 4.971, 6.114], [8.034, 4.657, 5.836], [4.728, 7.453, 6.26], [4.507, 6.543, 8.713], [7.152, 0.854, 8.961], [3.943, 8.838, 6.556], [2.633, 7.534, 10.442], [4.949, 4.838, 6.562], [9.7, 4.345, 9.886], [9.481, 3.463, 7.66], [6.614, 1.457, 5.764], [8.233, 0.871, 7.742], [0.058, 4.29, 5.374], [7.162, 10.135, 10.02], [2.417, 4.207, 10.357], [3.921, 7.88, 9.442], [1.112, 4.947, 7.742], [1.286, 8.006, 6.094], [9.936, 1.768, 10.565], [3.758, 2.004, 10.352], [4.82, 10.1, 6.129], [6.773, 6.34, 7.527], [4.928, 3.098, 14.915], [9.903, 7.802, 9.857], [9.26, 3.594, 6.043], [5.319, 1.043, 6.619], [2.766, 2.927, 9.422], [2.421, 8.201, 12.986], [3.031, 1.489, 11.728], [9.29, 6.03, 7.725], [9.034, 8.709, 6.016], [0.013, 8.662, 5.366], [8.076, 6.075, 6.643], [2.578, 8.879, 5.706], [1.52, 6.485, 5.617], [8.101, 0.973, 6.119], [4.074, 0.664, 12.609], [1.845, 7.192, 11.908], [9.5, 8.201, 11.377], [9.731, 9.689, 11.923], [3.565, 8.89, 8.135], [4.25, 2.17, 6.223], [1.307, 0.447, 13.762], [6.126, 9.55, 12.477], [7.08, 5.299, 23.647], [7.164, 1.762, 18.6], [4.368, 5.536, 23.747], [4.798, 9.13, 20.071], [8.738, 4.039, 18.147], [5.521, 7.18, 19.688], [9.484, 0.373, 18.746], [4.485, 1.633, 23.786], [8.392, 0.184, 23.789], [4.341, 9.524, 14.64], [2.656, 8.202, 16.27], [1.845, 7.176, 19.101], [6.502, 5.736, 17.074], [7.15, 7.226, 22.96], [1.586, 3.492, 22.178], [5.446, 7.249, 24.18], [0.166, 3.416, 23.766], [5.692, 9.043, 17.666], [3.272, 5.93, 18.34], [7.713, 4.342, 16.403], [8.165, 8.194, 16.634], [2.187, 9.242, 14.669], [8.465, 1.232, 21.361], [7.706, 9.192, 19.169], [9.742, 9.006, 23.582], [2.772, 6.561, 20.775], [4.119, 4.976, 20.009], [2.476, 0.326, 16.118], [8.786, 2.258, 19.643], [8.208, 7.984, 24.353], [8.495, 6.109, 21.816], [9.358, 5.036, 23.34], [5.875, 1.883, 22.353], [5.228, 1.92, 19.038], [2.899, 2.043, 22.705], [5.078, 5.323, 21.932], [0.84, 10.073, 20.393], [2.514, 4.949, 23.184], [3.163, 10.425, 23.946], [8.667, 8.94, 21.872], [6.57, 3.805, 22.198], [0.304, 2.042, 16.545], [3.523, 9.449, 21.594], [8.215, 3.884, 20.698], [10.441, 6.696, 23.826], [4.358, 8.863, 23.416], [9.62, 8.925, 19.952], [3.843, 9.724, 17.149], [4.815, 3.583, 24.261], [5.676, 10.444, 23.906], [8.203, 3.223, 23.245], [8.561, 6.912, 19.138], [0.248, 7.261, 20.548], [9.477, 5.473, 20.069], [5.536, 3.452, 20.352], [9.569, 1.728, 23.123], [0.506, 5.592, 18.562], [0.39, 0.278, 23.734], [3.194, 8.662, 18.814], [6.848, 7.38, 18.229], [7.012, 0.043, 22.281], [0.242, 3.93, 17.383], [0.101, 9.035, 14.99], [3.061, 7.276, 23.642], [1.872, 0.147, 22.213], [3.789, 0.495, 18.88], [1.478, 6.754, 22.435], [5.983, 8.697, 22.013], [0.542, 1.801, 21.683], [0.229, 4.994, 21.71], [1.02, 8.722, 22.549], [5.854, 0.298, 20.391], [0.227, 2.765, 19.123], [10.12, 7.542, 16.437], [1.8, 2.207, 15.043], [7.427, 4.574, 14.21], [9.583, 4.768, 15.799], [9.538, 4.482, 13.463], [10.292, 2.607, 13.818], [0.325, 8.516, 18.202], [4.569, 4.735, 12.128], [9.745, 0.26, 13.773], [6.127, 0.888, 14.279], [4.484, 3.644, 18.077], [8.317, 3.481, 11.873], [2.678, 3.819, 20.496], [3.92, 5.026, 16.57], [1.956, 4.255, 16.38], [1.103, 0.755, 18.538], [7.674, 10.354, 17.411], [2.682, 2.905, 12.524], [6.072, 3.45, 12.967]]}, "run_times": ["melt and quench of 2 cells with the learned potential PET-MAD, 64 runs (164 atoms): 2,056 to 6,137 s each on 4 vCPUs (AMD EPYC, Intel Xeon).", "r²SCAN relaxation, 128 runs (164 atoms): 102 to 1,683 s each on 16 vCPUs (AMD EPYC, Intel Xeon).", "HSE06 single point, 4 runs (164 atoms): 392 to 1,036 s each on 16 vCPUs (AMD EPYC, Intel Xeon)."]}